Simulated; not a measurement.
{"formula": "Mg2SnO4", "space_group": "Imma", "property": "quasiparticle band gap", "method": {"name": "G₀W₀ from r²SCAN, without phonons or spin–orbit coupling, but for the values that name the coupling", "program": "dft", "known_error": "In our tests on 25 oxides such as SnO₂, CaO and LaAlO₃, G₀W₀ from r²SCAN missed 12 measured band gaps by 0.4 eV on average, either way, and lay 0.3 above 13 edges of absorption."}, "notes": ["For the gap with spin–orbit coupling, each band edge is moved as the coupling moves it in r²SCAN.", "Excitons absorb light below this gap: by some tens of meV in a covalent semiconductor, by up to several tenths of an eV in an oxide, and by 1 to 4 eV where molecular ions or separate groups, such as NO₂⁻ or VO₄³⁻, hold them.", "The DFT code gives the quasiparticle levels, and our own scripts extrapolate them in plane waves and k-points and interpolate them onto a denser mesh of k-points.", "Coordinates of k are in the reciprocal axes of the conventional cell."], "caution": "Some of these results are doubtful; see the notes after them.", "structure": {"cell": {"a": 6.046, "b": 6.216, "c": 8.596}, "sites": [["Mg", "4c", 0.25, 0.25, 0.25], ["Mg", "4e", 0, 0.25, 0.6371], ["Sn", "4a", 0, 0, 0], ["O", "8h", 0, 0.0181, 0.2357], ["O", "8i", 0.2334, 0.25, 0.0037]], "relaxed_in": "r²SCAN", "starting_structure": "a calculated one from the Materials Project"}, "values": {"band_gap_eV": 5.49, "gap_type": "direct, or nearly so", "valence_top_at": "Γ", "conduction_bottom_at": "Γ", "least_direct_gap_eV": 5.49, "numerical_error_eV": 0.08, "quasiparticle_weight_at_valence_top": 0.79, "quasiparticle_weight_at_conduction_bottom": 0.85, "gap_between_the_same_states_in_r²SCAN_eV": 3.55, "gap_between_the_same_states_with_bare_exchange_eV": 12.3, "band_gap_with_spin_orbit_eV": 5.49, "least_direct_gap_with_spin_orbit_eV": 5.49}, "ground_state": {"method": "r²SCAN", "program": "dft", "energy_above_hull_meV_per_atom": 10, "band_gap_eV": 3.46, "band_gap_with_spin_orbit_eV": 3.46, "magnetic_order": "none"}, "notes_on_the_results": {"notes": ["Other k-points, in another valley or along a flat band, lie so near an edge in energy that whether the gap is direct is too close to tell. Taken at face value, the valence band is 0.03 eV lower at a point near k = (0, 0.29, 0) than at Γ.", "In r²SCAN, G₀W₀'s two edge states lie 0.09 eV farther apart than r²SCAN's own band edges.", "On 27 k-points, with the screening and the empty bands cut off at 100 eV, G₀W₀'s gap is an unconverged 5.05 eV. Extrapolating the mesh, from 16 and 27 points, changes that by −0.01 eV. Extrapolating the basis, by runs with harder PAW files and cutoffs of up to 260 eV on a coarser mesh, and by a remainder that is fitted to higher cutoffs in small cells, changes it by +0.44 eV. The numerical error is about ±0.08 eV, mostly from the basis.", "Spin–orbit coupling changes r²SCAN's gap by under 0.02 eV.", "The remaining notes are on the crystal's structure and ground state.", "The crystal lies 10 meV per atom above another structure of this formula, one from Alexandria in space group P4_122."]}, "run_times": {"this_property": ["G₀W₀@r²SCAN quasiparticle energies with their ground state, 6 runs (14 atoms): from 8 s (4 k-points, 425 bands, 100 eV screening cutoff) to 47 s (4 k-points, 1,604 bands, 260 eV screening cutoff) on 4 vCPUs (AMD EPYC), summing to 1.9 min.", "r²SCAN single point with band energies, 2 runs (14 atoms, 4×4×4 k-mesh): 7 s (bands at 10 k-points) and 7 s (bands at 1 k-point) on 4 vCPUs (AMD EPYC).", "r²SCAN+SOC single point with band energies (14 atoms, 4×4×4 k-mesh, with a search for the band edges over many further k-points): 12 s on 16 vCPUs (AMD EPYC).", "Together these used 12 vCPU-minutes."]}}